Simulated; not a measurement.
{"formula": "Y(CN2)F", "space_group": "Cmcm", "property": "electric field gradients and quadrupole couplings", "method": {"name": "r²SCAN", "program": "dft", "known_error": "In our tests on 74 crystals, 83 quadrupole couplings of various elements lay typically 10% from the measured ones, and within 25% four times in five, though small ones can be far off."}, "notes": ["The gradients are for atoms at rest. Vzz is the tensor's principal value of largest size. A coupling is the size of eQVzz/h, for the isotope's tabulated quadrupole moment Q (Stone, IAEA, INDC(NDS)-0833, 2021).", "The remaining notes are on the crystal's structure and ground state.", "The gap in r²SCAN is typically 20 to 30% too narrow, by our tests."], "values": {"sites": {"Y": {"Vzz_1e21_V_per_m2": -8.87, "asymmetry": 0.79}, "C": {"Vzz_1e21_V_per_m2": -4.35, "asymmetry": 0.04}, "N": {"Vzz_1e21_V_per_m2": 1.41, "asymmetry": 0.35, "Vzz_axis": "towards a neighbouring C", "isotope": "14N", "quadrupole_coupling_size_MHz": 0.698, "highest_NQR_line_MHz": 0.585}, "F": {"Vzz_1e21_V_per_m2": -5.56, "asymmetry": 0.1}}}, "structure": {"cell": {"a": 3.49, "b": 9.076, "c": 7.433}, "sites": [["Y", "4c", 0, 0.2688, 0.25], ["C", "4a", 0, 0, 0], ["N", "8f", 0, 0.127, 0.5543], ["F", "4c", 0, 0.612, 0.25]], "relaxed_in": "r²SCAN", "starting_structure": "a calculated one from the Alexandria database"}, "ground_state": {"method": "r²SCAN", "program": "dft", "energy_above_hull_meV_per_atom": 17, "magnetic_order": "none"}, "notes_on_the_results": {"notes": ["By Löwdin's projections, N's p orbital along the axis of Vzz holds 1.33 electrons, and the two across it 1.41 each on average. These counts move charge from anions to cations, so they compare only between sites with like neighbours, and to about 0.03 electron. In our tests an imbalance of under 0.2 electron followed the gradient poorly."]}, "run_times": {"this_property": ["r²SCAN single point with electric field gradients (10 atoms, 384 k-points): 10 s on 4 vCPUs (AMD EPYC).", "r²SCAN single point (10 atoms, 384 k-points): 13 s on 4 vCPUs (AMD EPYC).", "Together these used 92 vCPU-seconds."]}}